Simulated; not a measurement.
{"formula": "Cu3SbSe4", "space_group": "I-42m", "property": "a calculation that gave no result", "of": "the paramagnet's gap, local moments and mass enhancement, from its d electrons' repulsion", "method": {"name": "DFT+DMFT, starting from the crystal as relaxed in r²SCAN", "program": "Quantum ESPRESSO 7.5", "settings": {"double_counting": "fixed", "kelvin": 600, "anion_u": true}, "in_general": "Dynamical mean-field theory solves open d shells' density–density repulsion by quantum Monte Carlo, without magnetic order, spin–orbit coupling or correlations between atoms. It starts from DFT, with a fixed U lowering anions' p levels. U is from linear response (±0.5 eV), and J 70% of the atom's. Gaps are mostly within 1 eV of measurement (Fe₂O₃'s is nearly doubled), γ within about threefold. Some Mott insulators stay metallic. Its bands are r²SCAN's, or PBEsol's if that loop fails, lets a d count run away or loses a high spin. In our tests its gaps on r²SCAN's and PBEsol's bands differed by up to about 0.8 eV, either way. On r²SCAN's its γ was lower in 9 of 10 metals, typically by 15%, and so further below measurement in 8. On r²SCAN's bands over a third of the high-spin oxides of Mn, Fe and Co didn't settle, and so got no values. On PBEsol's, the fluoride MnF₂'s gap is 2 to 4 eV too narrow. Quantum ESPRESSO gives the bands and U. TRIQS gives the orbitals and lattice sums, and w2dynamics the Monte Carlo, which TRIQS repeats. Our own scripts run the loop, fit the self-energy, and derive gaps, masses and γ."}, "notes": ["Its times may leave out other runs that it had begun."], "structure": {"cell": {"a": 5.664, "c": 11.286}, "sites": [["Cu", "2a", 0, 0, 0], ["Cu", "4d", 0, 0.5, 0.25], ["Sb", "2b", 0, 0, 0.5], ["Se", "8i", 0.2343, 0.2343, 0.1337]], "relaxed_in": "r²SCAN", "starting_structure": "a measured one from the Crystallography Open Database"}, "notes_on_the_results": {"notes": ["In PBEsol without spin, the d shells of Cu1 and Cu2 have under 0.15 states in the nearest 1.5 eV of the filled bands or of the empty ones. That is this method's cut-off, so it finds no open shell to correlate."]}, "run_times": {"this_calculation": ["Quantum ESPRESSO, PBEsol ground state with its orbital projections (8 atoms): 22 s on 16 vCPUs (AMD EPYC)."]}}